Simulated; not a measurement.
{"formula": "H2SeO4", "space_group": "P2_12_12_1", "property": "lattice thermal conductivity", "of": {"temperature_K": 300}, "method": {"name": "the phonons' Boltzmann equation with three-phonon, four-phonon and isotope scattering, and wave-like tunnelling between branches, on forces from r²SCAN+rVV10", "program": "The DFT code, phono3py 4.13 and FourPhonon 1.3, with our own scripts for the force constants", "known_error": "Our test against measurement left out runs that failed such a check."}, "notes": ["An element's sites are numbered in the order in which the structure lists them.", "Wavevectors q are in the reciprocal axes of the conventional cell.", "The remaining notes are on the crystal's structure and ground state.", "In a crystal of molecules, the gap in r²SCAN+rVV10 was typically 35 to 45% narrower than by G₀W₀ in our tests."], "caution": "Some of these results are doubtful; see the notes after them.", "structure": {"cell": {"a": 4.568, "b": 8.078, "c": 8.208}, "sites": [["H", "4a", 0.1996, 0.2264, 0.2033], ["H", "4a", 0.2458, 0.5432, 0.0004], ["Se", "4a", 0.1896, 0.9597, 0.1193], ["O", "4a", 0.0344, 0.8748, 0.2746], ["O", "4a", 0.0476, 0.1428, 0.5349], ["O", "4a", 0.0664, 0.5209, 0.5191], ["O", "4a", 0.15, 0.8576, 0.6692]], "relaxed_in": "r²SCAN+rVV10", "starting_structure": "a measured one from the Crystallography Open Database"}, "values": {"conductivity_W_per_m_K": null}, "ground_state": {"method": "r²SCAN+rVV10", "program": "dft", "energy_above_hull_meV_per_atom": 19, "magnetic_order": "none"}, "notes_on_the_results": {"notes": ["The conductivity isn't settled, since much of the heat would pass by tunnelling between modes, which this method overestimates in a crystal of weakly bound layers, chains or molecules.", "The solution itself came to 1.20 W/(m K), as a mean over directions. That and the figures below may be far off, and count as no values. The force constants were fitted to the forces in 70 randomly displaced supercells, with Born charges found by perturbation theory with r²SCAN.", "By direction, the solution came to 1.56 W/(m K) along a, 1.17 along b and 0.86 along c. The lowest isn't settled, since much of it is tunnelling between modes, which this method overestimates across weakly bound layers or chains. The middle principal value, 1.17, may be too high, since 49% of it is tunnelling between modes, which this method overestimates across weakly bound chains or molecules.", "The heat capacity is 2.18 MJ/(m³ K). In displacements as large as classical thermal motion's, the cubic forces are 17% of the harmonic ones. The strongest bonds set that figure, which says little of a loosely held atom. Over all the modes, most of which carry little heat, the phonons' widths are on average 7.7% of their frequencies, and would be 2.6% without four-phonon scattering. Four-phonon collisions make 33% of the scattering of those that carry the heat.", "Half of the heat is carried by phonons below 39 cm⁻¹, and nine tenths below 264, in a spectrum that reaches 3098 and whose widest gap runs from 1261 to 2818. Half is carried by free paths of over 7.9 nm, in modes that hold 0.85% of the heat capacity. Half is carried by phonons that are faster than 1.9 km/s, and half by those that live longer than 3.6 ps. These medians follow whichever modes still carry the heat, so more scattering can raise them.", "By frequency, in steps of 50 cm⁻¹ from zero, the shares of the heat are 65, 16, 5, 3, 0, 1 and 4%, with 5% above 350. By branch, counted from the lowest at each wavevector, the first 6 carry 23, 21, 24, 2, 4 and 2%, and the other 78 together 24%.", "These are the 8 modes with the largest shares of the heat on this mesh of 225 wavevectors, each with its number of equivalent wavevectors, its frequency, speed and lifetime, and their joint share: branch 3 at q = (1/9, 0, 0), ×2, 36 cm⁻¹, 4.1 km/s, 10 ps, 5.6%; branch 3 at q = (1/9, 0, 1/5), ×4, 42 cm⁻¹, 3.6 km/s, 5.4 ps, 3.9%; branch 3 at q = (0, 1/5, 0), ×2, 31 cm⁻¹, 3.6 km/s, 8.0 ps, 3.4%; branch 2 at q = (1/9, 1/5, 1/5), ×8, 34 cm⁻¹, 2.3 km/s, 5.4 ps, 2.9%; branch 2 at q = (0, 0, 1/5), ×2, 19 cm⁻¹, 2.0 km/s, 20 ps, 2.6%; branch 1 at q = (0, 0, 1/5), ×2, 16 cm⁻¹, 2.2 km/s, 15 ps, 2.5%; branch 1 at q = (1/9, 0, 0), ×2, 13 cm⁻¹, 2.1 km/s, 17 ps, 2.5%; branch 3 at q = (1/9, 1/5, 0), ×4, 42 cm⁻¹, 3.4 km/s, 3.6 ps, 2.3%. The modes nearest Γ also stand for the longer waves that the mesh misses, so their shares, and those of the lowest frequencies, depend on the mesh. The four-phonon rates are sampled at random, so the lifetime and share of a mode that is scattered mostly that way can be far off.", "It would be 38% higher without four-phonon scattering, the same with one isotope of each element, and the same by relaxation times, which treat every collision as resisting the flow. Tunnelling between modes gives 43% of it, or 0.52 W/(m K), which is left out of the shares of the heat above. Our own correction for the longest sound waves, which phono3py's mesh samples poorly, gives 10% of the conductivity. In grains of 100 nm, whose walls scatter every phonon, it is 1.11 W/(m K), or 93% as much. That includes 0.52 W/(m K) of tunnelling, which was calculated again with the walls' scattering added to the modes' widths. Of the heat in those grains, tunnelling aside, half is carried below 42 cm⁻¹ and nine tenths below 311, and the lowest three branches carry 64%. Tunnelling isn't calculated again for the mean values without four-phonon scattering and with one isotope of each element, but is held at 0.52 W/(m K).", "By the fitted force constants, the lowest optical mode at Γ is 53 cm⁻¹, moving the atoms mostly along c, with 51% of its kinetic energy on O (21% on O4 and 17% on O3) and 48% on Se; and the lowest mode of the waves that double the cell, at q = (0, 1/2, 0), is 35 cm⁻¹, moving the atoms mostly along c, with 53% of its kinetic energy on Se and 46% on O (14% on O3 and 14% on O4). Under 40 cm⁻¹ the fit can be off by tens of cm⁻¹, and can hide a weak instability. A mode can be low because its atoms are heavy, so these shares needn't show which atom is held most loosely.", "At 300 K its phonons are strongly damped. Heat then also shifts their frequencies, which is left out, and can change the value by a third or more. The widths and the four-phonon share may be too high, and the conductivity too low, since the crystal has stiff bonds, with phonons up to 3098 cm⁻¹, and where such bonds swing, as in a molecular ion, this method can overstate four-phonon scattering. Hydrogen's zero-point motion is large, and its effect on the force constants is left out. In our test, r²SCAN gave LiH 1.5 times its measured conductivity, and NaH 3 times a pressed pellet's.", "A separate calculation of its harmonic spectrum, by frozen waves, found no imaginary mode at its own wavevectors.", "The remaining notes are on the crystal's structure and ground state.", "Its volume ends 6% smaller than in the measured structure from which it began. The calculation leaves out thermal and zero-point expansion."]}, "run_times": {"this_property": ["Drawing of randomly displaced supercells: 3 s on 4 vCPUs (AMD EPYC).", "r²SCAN+rVV10 single point, 74 runs: from 4 s (84 atoms, 4 k-points) to 33 s (140 atoms, 2×2×2 k-mesh) on 16 vCPUs, summing to 13 min.", "r²SCAN DFPT permittivity and Born charges with their ground state (28 atoms, 45 k-points, further k-points of its own for the field's response): 10 s on 16 vCPUs (AMD EPYC).", "phono3py and FourPhonon, phonon Boltzmann transport with three-phonon scattering and randomly sampled four-phonon processes, after a fit of force constants to given forces (28 atoms, 225 three-phonon q-points): 11 min on 16 vCPUs (AMD EPYC).", "Together these used 6.5 vCPU-hours."]}}